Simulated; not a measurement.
{"formula": "BaCa3Mg4", "space_group": "P4/mmm", "property": "plasma frequency and Fermi velocity", "method": {"name": "r²SCAN", "program": "The DFT code and BoltzTraP2 26.3.1", "known_error": "In our tests on 28 metals, its plasma frequencies missed the measured ones by 13% in the median and were mostly too high, most of all in the magnets Fe and FeSn, at 1.7 and 2.6 times the measured."}, "notes": ["BoltzTraP2 interpolated the bands from 486 irreducible k-points. The sums over the Fermi surface are at 300 K, without spin–orbit coupling. The plasma frequency is Drude's, unscreened. All electrons are taken to have one mean free path λ, which isn't calculated. Correlations that make electrons heavier are left out."], "structure": {"cell": {"a": 5.81, "c": 8.037}, "sites": [["Ba", "1a", 0, 0, 0], ["Ca", "1b", 0, 0, 0.5], ["Ca", "1c", 0.5, 0.5, 0], ["Ca", "1d", 0.5, 0.5, 0.5], ["Mg", "4i", 0, 0.5, 0.2709]], "relaxed_in": "r²SCAN", "starting_structure": "a calculated one from the Alexandria database"}, "values": {"plasma_frequency_eV": 3.71, "rms_fermi_velocity_1e5_m_per_s": 4.62, "resistivity_times_mean_free_path_1e-16_ohm_m2": 17.7, "lowest_plasma_frequency_eV": 3.69, "highest_plasma_frequency_eV": 3.72, "resistivity_times_mean_free_path_along_best_axis_1e-16_ohm_m2": 17.2, "resistivity_times_mean_free_path_along_worst_axis_1e-16_ohm_m2": 18.0}, "ground_state": {"method": "r²SCAN", "program": "dft", "energy_above_hull_meV_per_atom": 49, "magnetic_order": "none"}, "notes_on_the_results": {"notes": ["The plasma frequency is 3.72 eV in the ab plane and 3.69 along c, with a root mean square of 3.71. On their own k-mesh, these sums have 0.84 states per eV and atom at the Fermi level.", "The resistivity times λ is 18.0 × 10⁻¹⁶ Ω m² in the ab plane and 17.2 along c, with a harmonic mean of 17.7."]}, "run_times": {"this_property": ["r²SCAN single point with band energies (8 atoms, 245 k-points, bands at 39 k-points): 19 s on 4 vCPUs (AMD EPYC).", "r²SCAN single point with band energies, 6 runs (8 atoms, 245 k-points): from 7 s (bands at 90 k-points) to 15 s (bands at 486 k-points) on 16 vCPUs (AMD EPYC), summing to 65 s.", "BoltzTraP2, band interpolation and Boltzmann transport, 4 runs (8 atoms, 7 bands): from 3 s (39 irreducible k-points) to 6 s (486 irreducible k-points) on 4 vCPUs (AMD EPYC), summing to 15 s.", "Together these used 20 vCPU-minutes."]}}